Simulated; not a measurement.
{"formula": "TlMnScTe3", "space_group": "Cmcm", "property": "Bader charges", "method": {"name": "r²SCAN+rVV10, with Bader's analysis of the density", "program": "our DFT code", "known_error": "In our tests on over 100 crystals, our DFT code's and VASP's mean charges of an element differed by 0.01 e in the median, and by about 0.3 e at most, in perchlorates, where our DFT code's match a calculation with all the electrons."}, "notes": ["A Bader charge is not an oxidation state: in a salt it's usually smaller, and in an alloy it also counts how the atoms share the space.", "Our own script averages the atoms' charges, and gives any maximum of the density on a bond between two like atoms of a non-metal or metalloid to those atoms.", "The values leave out spin–orbit coupling.", "The remaining notes are on the crystal's structure and ground state.", "Without a U, the gap in r²SCAN+rVV10 of a compound with moments on an open d shell can be several times too narrow.", "With spin–orbit coupling a gap in r²SCAN+rVV10 is usually too narrow, so it needn't be nearer the real one than the gap without.", "r²SCAN+rVV10 can choose the wrong magnetic order, or give one to a crystal that really has none."], "caution": "The crystal's structure or ground state is in some doubt; see the notes after the results.", "structure": {"cell": {"a": 4.22, "b": 15.114, "c": 11.176}, "sites": [["Tl", "4c", 0, 0.2455, 0.25], ["Mn", "4c", 0, 0.5408, 0.25], ["Sc", "4a", 0, 0, 0], ["Te", "4c", 0, 0.9296, 0.25], ["Te", "8f", 0, 0.3673, 0.5469]], "relaxed_in": "r²SCAN+rVV10", "starting_structure": "a calculated one from the Alexandria database"}, "values": {"mean_charges_e": {"Tl": 0.53, "Mn": 0.85, "Sc": 1.69, "Te": -1.02}, "mean_basin_volumes_Å3": {"Tl": 30.5, "Mn": 14.9, "Sc": 12.0, "Te": 40.3}}, "ground_state": {"method": "r²SCAN+rVV10", "program": "our DFT code", "energy_above_hull_meV_per_atom": 9, "magnetic_order": "antiferromagnetic"}, "notes_on_the_results": {"notes": ["The remaining notes are on the crystal's structure and ground state.", "The ground state's band edges weren't searched for again with spin–orbit coupling, so its gap with that may be too wide."]}, "run_times": {"this_property": ["Our DFT code, r²SCAN+rVV10 single point with Bader charges (24 atoms, 60 k-points, spin-polarised): 83 s on 16 vCPUs (Intel Xeon)."]}}